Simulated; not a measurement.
{"formula": "GaN", "space_group": "F-43m", "property": "the optical frequencies, with the atoms that move in each", "method": {"name": "lattice dynamics at Γ, starting from the crystal as relaxed in LDA", "program": "our DFT code", "run_in": "LDA", "as_run": ["Our DFT code calculated the vibrations at Γ by perturbation theory in LDA, for the relaxed crystal."], "in_general": "The harmonic frequencies at the zone centre of the primitive cell are calculated in the ground state's own method and magnetic order, for a metal or an insulator. They leave out the longitudinal shift, anharmonicity and the rest of the zone, so they can't show that a crystal is stable. Against 15 or more crystals' measurements, r²SCAN's and HSE06's highest frequency was typically 2 or 3% off, more if soft. Our DFT code gives the force constants, or VASP the forces on displaced atoms, from which our own scripts take them. The scripts impose the crystal's symmetry and the acoustic sum rule, and find the modes."}, "notes": ["Our DFT code calculated the vibrations at Γ by perturbation theory in LDA, for the relaxed crystal."], "values": {"lowest_optical_vibration_at_Γ_in_cm⁻¹": 553, "highest_vibration_at_Γ_without_the_longitudinal_shift_in_cm⁻¹": 553}, "structure": {"cell": {"a": 4.455}, "sites": [["Ga", "4a", 0, 0, 0], ["N", "4c", 0.25, 0.25, 0.25]], "relaxed_in": "LDA", "starting_structure": "a calculated one from the Open Quantum Materials Database"}, "notes_on_the_results": {"notes": ["Optical vibrations at Γ in cm⁻¹: 553 (×3). Its kinetic energy is 83% N and 17% Ga. In a polar crystal these are the transverse frequencies.", "Each element's frequency in cm⁻¹, if one of its atoms moved in every primitive cell, all in step, with the other atoms held, as a root mean square over sites and directions: Ga 226 and N 505. That leaves out the forces between an atom and its own copies, the nearest 3.2 Å away, so an atom that moved alone could be far faster. The root mean square of all the frequencies at Γ, with the three acoustic ones as zero, is 391 cm⁻¹."]}, "run_times": {"this_calculation": ["Our DFT code, LDA DFPT Γ-point phonons with their ground state (2 atoms, 9×9×9 k-mesh): 4 s on 4 vCPUs (AMD EPYC)."]}}